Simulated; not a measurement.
{"material": "amorphous Si₅₆La₃₆Al₈ oxide", "nominal_atomic_percent": {"Al": 2.88, "La": 12.95, "O": 64.03, "Si": 20.14}, "how_its_cells_were_made": "The learned potential PET-MAD-S 1.6 cooled 6 melts of about 100 atoms (starting temperature 3800 to 4200 K) at 83 to 93 K/ps, with its pressure corrected to DFT's, to 45% of their starting temperature, and then to 300 K in a few ps. VASP, in r²SCAN+rVV10 without spin, then relaxed each glass's atoms and volume at 0 K. Springs kept the hot anions from pairing. So fast a quench leaves more disorder than a real glass has, and the composition may really crystallise or unmix.", "cell": "Number 1 of 6. One cell's values scatter about the glass's.", "atoms_in_the_cell": {"Al": 3, "La": 13, "O": 64, "Si": 20}, "structure": {"method": "A learned potential's quench, last relaxed in r²SCAN+rVV10 by our DFT code.", "cubic_cell_side_angstrom": 11.076, "positions_angstrom": {"Al": [[8.43, 11.0, 5.03], [4.68, 2.94, 7.75], [7.35, 3.07, 6.11]], "La": [[10.95, 0.45, 8.0], [5.31, 1.29, 4.43], [5.29, 5.98, 6.44], [3.14, 9.66, 5.9], [7.76, 3.89, 8.98], [8.71, 6.05, 0.57], [0.74, 7.4, 7.99], [10.36, 10.14, 2.18], [3.22, 9.58, 1.39], [1.71, 2.37, 0.04], [9.88, 2.76, 3.02], [4.52, 5.39, 10.58], [2.06, 3.92, 4.96]], "O": [[2.0, 6.18, 0.64], [3.97, 1.74, 8.94], [4.72, 10.1, 3.38], [6.35, 3.64, 10.9], [3.04, 3.35, 7.07], [7.44, 4.82, 6.67], [1.64, 5.46, 7.22], [3.17, 1.46, 2.17], [9.47, 3.84, 10.74], [8.54, 1.58, 9.72], [1.14, 8.74, 0.85], [5.21, 8.31, 5.31], [6.24, 5.58, 3.75], [3.97, 3.36, 3.65], [4.39, 10.12, 9.08], [9.06, 2.8, 6.94], [9.8, 5.29, 7.34], [6.4, 2.16, 8.04], [5.65, 2.28, 2.01], [6.25, 0.96, 10.88], [5.61, 7.8, 8.59], [0.01, 6.92, 10.08], [7.3, 6.09, 9.61], [3.46, 6.0, 5.09], [0.51, 3.2, 7.47], [10.93, 1.88, 9.79], [3.64, 3.75, 0.94], [7.1, 10.84, 8.5], [5.11, 0.16, 6.59], [1.83, 5.78, 3.27], [6.26, 6.2, 1.12], [5.49, 3.1, 6.02], [2.18, 4.11, 9.54], [8.2, 2.15, 1.1], [2.71, 0.2, 10.68], [7.54, 7.17, 7.14], [3.0, 0.73, 4.75], [1.04, 2.07, 3.76], [9.51, 8.39, 0.57], [0.78, 3.9, 1.76], [10.54, 1.48, 1.06], [8.3, 10.41, 10.86], [5.07, 4.58, 8.43], [7.73, 3.42, 4.4], [2.16, 0.01, 8.02], [6.45, 8.09, 2.93], [10.94, 6.45, 1.62], [8.57, 4.88, 2.51], [8.25, 8.41, 9.29], [1.52, 10.72, 2.71], [9.29, 0.65, 3.73], [9.43, 10.25, 6.27], [7.04, 10.16, 4.45], [10.15, 8.97, 4.1], [3.14, 8.08, 7.92], [7.41, 1.11, 6.01], [3.89, 7.95, 10.56], [4.16, 6.8, 2.59], [8.56, 6.06, 4.82], [9.88, 7.54, 6.39], [10.69, 4.0, 5.13], [10.48, 9.73, 9.39], [0.71, 9.24, 6.35], [2.52, 8.33, 3.95]], "Si": [[8.71, 6.22, 6.43], [7.77, 4.98, 3.89], [7.18, 7.41, 8.71], [10.31, 8.97, 5.68], [5.79, 6.65, 2.57], [3.31, 0.29, 9.16], [3.02, 6.84, 3.79], [9.25, 9.2, 10.27], [6.64, 2.32, 0.68], [4.18, 8.51, 9.09], [1.15, 5.42, 1.84], [5.86, 9.13, 4.07], [6.44, 0.67, 7.32], [2.11, 0.96, 3.41], [1.88, 4.06, 7.98], [10.29, 3.83, 6.67], [0.7, 7.28, 0.4], [9.64, 2.19, 10.91], [7.46, 0.38, 9.97], [4.1, 2.85, 2.16]]}}, "density": {"method": "The volume that VASP's r²SCAN+rVV10 gave after the learned potential's quench.", "known_error": "It was 4% from the measured density (root mean square) in 45 oxide glasses and dense films.", "g_per_cm3": 4.24}, "thermal_conductivity": {"method": "Calculated by the harmonic theory of Allen and Feldman, in r²SCAN+rVV10 without spin, by our plane-wave PAW DFT code. That relaxed the cell's atoms again at its volume, to 0.003 eV/Å, and found its force constants by perturbation theory, at 500 eV and Γ. They were interpolated to 4×4×4 wavevectors, with the long-ranged forces of the Born charges. A mode's diffusivity sums its couplings to the others by the heat flux, and we gave that sum's delta function a Gaussian's standard deviation of 1.3 meV, which is four spacings of the lower half of the modes. The modes have Bose–Einstein statistics, and the structure is frozen at every temperature. Anharmonicity, the long free paths of sound waves, any electrons' heat and a film's interfaces are left out.", "known_error": "It usually reads low, and it failed its check on films. For about 55 bulk oxide glasses at room temperature, it gave a median 0.8 of the measured value, and 0.65 to 1.1 for eight in ten. About a quarter of those were measured as diffusivities, which we multiplied by our own heat capacities. For 19 oxide and nitride films the median was 0.8 too, but that range was 0.5 to 1.6, and it predicted the changes between one laboratory's films no better than assuming none. In–Zn and In–Ga–Zn oxides read 0.45 to 0.75, and no oxide of Hf or Zr could be checked. Other temperatures are nearly unchecked, and the cold values can be much lower still, as Si₃N₄'s was at 100 K.", "at_300_k_w_per_m_k": 0.673, "along_x_y_and_z_at_300_k_w_per_m_k": [0.736, 0.693, 0.589], "by_temperature_w_per_m_k": {"100 K": 0.359, "150 K": 0.48, "200 K": 0.565, "250 K": 0.627, "300 K": 0.673, "400 K": 0.734, "500 K": 0.772, "600 K": 0.796}}, "dielectric_response": {"method": "Perturbation theory in r²SCAN+rVV10 by our DFT code, on a shifted 2×2×2 mesh, with the ions' part from the harmonic modes at Γ. One soft mode can dominate that part in a cell.", "known_error": "These weren't themselves checked against measurements. In 356 oxide cells both constants were a median 2% above those of a method in VASP, whose static constant erred by about 25% against measured oxides. That one was 1.6 to 1.8 times too high for five of nine films with much La or Zr, and only 0.4 to 0.6 of the four highest measured constants, those of Nb₂O₅, SrTa₂O₆, LaLuO₃ and a bismuth borate.", "electronic_dielectric_constant": 3.09, "static_dielectric_constant": 12.5, "mean_born_charges_e": {"Al": 2.86, "La": 4.01, "O": -1.97, "Si": 3.25}}, "run_times": ["r²SCAN+rVV10 relaxation, perturbation theory with a field and Allen–Feldman sums in our DFT code (100 atoms): 445 s on 16 vCPUs (AMD EPYC)."]}